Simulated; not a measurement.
{"series": "Knocking Si, kicked with all its shared ligands, off bare β-Si₃N₄(10-10), along the normal, after a modification (2 N replaced by 3 O)", "what_changes": "the coverage, and with it the site", "about": "These values are gathered from the members' own records, and the series may have further members that aren't given here. A pair of members is compared in the methods that have both. The methods disagree on it if two put it in opposite orders, each by more than any stated margin, and it's otherwise too close to tell if one is within that margin. Signs are counted likewise. A percentage is null where the mean size is within the margin. Agreement between methods doesn't show that they're right.", "quantities": [{"quantity": "the least kick that takes it off, in eV", "methods_and_checks": ["Molecular dynamics in r²SCAN in VASP, on few k-points, with each threshold found to within 3%. Where surfaces are compared, each has one site, chosen for its few bonds to the host, and beside a foreign atom if any is. It needn't be the easiest site. A group's atoms all get the same velocity, and the threshold for a recoil of just one of them could be quite different. A sample was searched again in other functionals. Three thresholds in r²SCAN were checked against electron-beam damage. A threshold's largest part is the energy to free an atom, which was checked by 24 elements' cohesive energies, without zero-point or spin–orbit terms. In r²SCAN those are a mean of 0.36 eV (6%) off, and the differences between elements 0.51 eV (25%), of which 94% have the right sign. The three thresholds meet the marks that were set beforehand, and those differences miss theirs, of 20%. Neither check has a surface of this sort, so it's unchecked."], "members": [{"member": "4 in the cell, or 3.0 per nm²: SiO₃ from atom 83, with 4 bonds to N and Si", "note": "After a weaker kick it comes back while moving fast sideways, and might then bounce off.", "r²SCAN": 25.9}, {"member": "8 in the cell, or 6.0 per nm²: SiO₃ from atom 49, with 4 bonds to O and Si", "note": "SiO leaves. It probably has to squeeze past another atom.", "r²SCAN": 28.9}]}, {"quantity": "the frozen removal energy, in eV", "methods_and_checks": ["In VASP, on few k-points. The energy to take the kicked atoms far away with every atom frozen, theirs and the slab's, as single points on the r²SCAN structure. The slab and the free atoms are each neutral, and each the lowest that a few starting spins led to. The other methods start from r²SCAN's electronic states, and only rVV10 has long-range dispersion. Nothing relaxes, so it's more than a desorption energy. It can't be measured."], "members": [{"member": "4 in the cell, or 3.0 per nm²: SiO₃ from atom 83, with 4 bonds to N and Si", "r²SCAN": 18.16, "r²SCAN+rVV10": 18.49, "PBEsol": 17.71, "RPBE": 15.68, "HSE06": 18.61}, {"member": "8 in the cell, or 6.0 per nm²: SiO₃ from atom 49, with 4 bonds to O and Si", "r²SCAN": 20.98, "r²SCAN+rVV10": 21.39, "PBEsol": 20.24, "RPBE": 18.0, "HSE06": 21.36}], "agreement": {"margin": 0.1, "all methods": {"on_each_member's_sign": {"agree": 2, "disagree": 0}, "on_each_pair's_order": {"agree": 1, "disagree": 0}}, "r²SCAN+rVV10 against r²SCAN": {"on_each_member's_sign": {"agree": 2, "disagree": 0}, "on_each_pair's_order": {"agree": 1, "disagree": 0}, "mean_difference": 0.37, "mean_absolute_difference_as_percent_of_the_mean_size": 1.9, "mean_absolute_difference_in_changes_between_members_as_percent_of_their_mean_size": 2.8}, "PBEsol against r²SCAN": {"on_each_member's_sign": {"agree": 2, "disagree": 0}, "on_each_pair's_order": {"agree": 1, "disagree": 0}, "mean_difference": -0.595, "mean_absolute_difference_as_percent_of_the_mean_size": 3.0, "mean_absolute_difference_in_changes_between_members_as_percent_of_their_mean_size": 10.3}, "RPBE against r²SCAN": {"on_each_member's_sign": {"agree": 2, "disagree": 0}, "on_each_pair's_order": {"agree": 1, "disagree": 0}, "mean_difference": -2.73, "mean_absolute_difference_as_percent_of_the_mean_size": 13.9, "mean_absolute_difference_in_changes_between_members_as_percent_of_their_mean_size": 17.7}, "HSE06 against r²SCAN": {"on_each_member's_sign": {"agree": 2, "disagree": 0}, "on_each_pair's_order": {"agree": 1, "disagree": 0}, "mean_difference": 0.415, "mean_absolute_difference_as_percent_of_the_mean_size": 2.1, "mean_absolute_difference_in_changes_between_members_as_percent_of_their_mean_size": 2.5}}}]}